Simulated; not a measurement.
{"formula": "TaFe5", "space_group": "F-43m", "property": "plasma frequency and Fermi velocity", "method": {"name": "r²SCAN", "program": "The DFT code and BoltzTraP2 26.3.1", "known_error": "In our tests on 28 metals, its plasma frequencies missed the measured ones by 13% in the median and were mostly too high, most of all in the magnets Fe and FeSn, at 1.7 and 2.6 times the measured."}, "notes": ["BoltzTraP2 interpolated the bands from 104 irreducible k-points. The sums over the Fermi surface are at 300 K, without spin–orbit coupling. The plasma frequency is Drude's, unscreened. All electrons are taken to have one mean free path λ, which isn't calculated. Correlations that make electrons heavier are left out.", "These are the figures of the magnetic order that is given, and can change much with that order.", "The remaining notes are on the crystal's structure and ground state.", "r²SCAN can give a metal moments that are too large, or that the real one lacks, and can choose the wrong order."], "values": {"plasma_frequency_eV": 3.96, "rms_fermi_velocity_1e5_m_per_s": 3.66, "resistivity_times_mean_free_path_1e-16_ohm_m2": 12.0, "spin_polarisation_of_current_percent": 12}, "structure": {"cell": {"a": 6.742}, "sites": [["Ta", "4a", 0, 0, 0], ["Fe", "4c", 0.25, 0.25, 0.25], ["Fe", "16e", 0.6247, 0.6247, 0.6247]], "relaxed_in": "r²SCAN", "starting_structure": "a calculated one from the Alexandria database"}, "ground_state": {"method": "r²SCAN", "program": "dft", "energy_above_hull_meV_per_atom": 0, "magnetic_order": "ferrimagnetic"}, "notes_on_the_results": {"notes": ["The mean plasma frequency is 2.97 eV for the majority spin and 2.62 eV for the minority spin, which add in squares. In these sums the two spins have 0.24 and 0.33 states per eV and atom, with root-mean-square velocities of 4.26 and 3.17 × 10⁵ m/s. With one relaxation time, the current's spin polarisation is 12%, in favour of the majority spin."]}, "run_times": {"this_property": ["r²SCAN single point with band energies, 2 runs (6 atoms, 11×11×11 k-mesh, spin-polarised): 21 s (bands at 45 k-points) and 26 s (bands at 104 k-points) on 4 vCPUs (AMD EPYC).", "r²SCAN single point with band energies (6 atoms, 11×11×11 k-mesh, bands at 320 k-points, spin-polarised): 20 s on 16 vCPUs (AMD EPYC).", "BoltzTraP2, band interpolation and Boltzmann transport, 2 runs (6 atoms, 8 bands): 9 s (45 irreducible k-points) and 10 s (104 irreducible k-points) on 4 vCPUs (AMD EPYC).", "Together these used 9.7 vCPU-minutes."]}}